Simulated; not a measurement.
{"formula": "Sc5Re8Si12", "space_group": "Amm2", "property": "relaxed structure and formation energy", "method": {"name": "r²SCAN", "program": "our DFT code", "known_error": "On alloys and other crystals with few anions or none in our tests, it missed measured formation enthalpies by 0.05 eV per atom and volumes by 1.5% on average. Its competing phases and elements may have used any of our builds. Put on one zero, their energies agreed within 0.13 meV per atom in nine of ten, but about one magnetic run in fifty ended in another state."}, "notes": ["DFT took every step of the relaxation. No distortion of lower symmetry was looked for, except any that an order of spins or orbitals brings, so the crystal may be unstable against one.", "The values with spin–orbit coupling rest on a further run, with no atom moved. All the others leave it out. In our tests on six compounds, our DFT code and VASP differed by 0.01 eV per atom on average in the coupling's effect on the formation energy.", "The hull is built from a list of measured and predicted phases of these elements, in the same method. Most of those were relaxed by a learned potential and then loosely by DFT, which in a few left the potential's cell as it was.", "In our tests the cohesive energies of 22 transition metals missed by 0.4 eV per atom on average, and a compound carries its elements' errors in proportion.", "The states at the Fermi level are averaged over about 0.1 eV.", "A label such as Sc1 counts that element's sites, in the structure's order.", "The formation energy is relative to hcp Sc (ferromagnetic in r²SCAN, unlike the real metal; the moments lower that metal by about 40 meV per Sc atom), hcp Re and diamond Si.", "Our list of phases has no other structure of this formula, so none was compared."], "structure": {"cell": {"a": 14.439, "b": 19.68, "c": 5.228}, "sites": [["Sc", "2a", 0, 0, 0], ["Sc", "2b", 0.5, 0, 0.4767], ["Sc", "8f", 0.1727, 0.1357, 0.715], ["Sc", "8f", 0.3248, 0.1338, 0.2114], ["Re", "4c", 0.2209, 0, 0.9307], ["Re", "4c", 0.2691, 0, 0.4388], ["Re", "4d", 0, 0.101, 0.4677], ["Re", "4e", 0.5, 0.0843, 0.9664], ["Re", "8f", 0.1246, 0.2057, 0.2081], ["Re", "8f", 0.3925, 0.2011, 0.7116], ["Si", "4c", 0.1034, 0, 0.5742], ["Si", "4c", 0.3785, 0, 0.0878], ["Si", "4d", 0, 0.1402, 0.9732], ["Si", "4d", 0, 0.22, 0.5452], ["Si", "4e", 0.5, 0.1313, 0.4551], ["Si", "4e", 0.5, 0.208, 0.075], ["Si", "8f", 0.1464, 0.081, 0.2215], ["Si", "8f", 0.2577, 0.2499, 0.9619], ["Si", "8f", 0.3512, 0.0783, 0.716]], "relaxed_in": "r²SCAN", "before_relaxation": {"source": "a calculated one from the Materials Project", "space_group": "Amm2", "cell": {"a": 14.451, "b": 19.696, "c": 5.234}, "sites": [["Sc", "2a", 0, 0, 0], ["Sc", "2b", 0.5, 0, 0.476], ["Sc", "8f", 0.1726, 0.1359, 0.7136], ["Sc", "8f", 0.3246, 0.1338, 0.2099], ["Re", "4c", 0.2207, 0, 0.9296], ["Re", "4c", 0.2693, 0, 0.4378], ["Re", "4d", 0, 0.1011, 0.4665], ["Re", "4e", 0.5, 0.0844, 0.9657], ["Re", "8f", 0.125, 0.2057, 0.206], ["Re", "8f", 0.3924, 0.2011, 0.7095], ["Si", "4c", 0.1034, 0, 0.5732], ["Si", "4c", 0.3784, 0, 0.0866], ["Si", "4d", 0, 0.1404, 0.9723], ["Si", "4d", 0, 0.2203, 0.5426], ["Si", "4e", 0.5, 0.1316, 0.4523], ["Si", "4e", 0.5, 0.2082, 0.0721], ["Si", "8f", 0.1464, 0.081, 0.2208], ["Si", "8f", 0.2578, 0.2499, 0.9598], ["Si", "8f", 0.3511, 0.0783, 0.715]]}}, "values": {"formation_energy_eV_per_atom": -0.641, "energy_above_hull_meV_per_atom": 0, "cohesive_energy_eV_per_atom": 6.1, "band_gap_eV": 0.0, "states_at_fermi_level_per_eV_per_atom": 0.22, "unenhanced_sommerfeld_coefficient_mJ_per_K2_per_mol_of_atoms": 0.53, "density_g_per_cm3": 9.17, "volume_Å3_per_atom": 14.86, "magnetic_order": "none", "formation_energy_with_spin_orbit_eV_per_atom": -0.615, "band_gap_with_spin_orbit_eV": 0.0, "states_at_fermi_level_with_spin_orbit_per_eV_per_atom": 0.24, "dimensions_of_bonding": 3, "is_polar": true, "nearest_neighbours_Å": {"Re–Si": 2.38, "Sc–Si": 2.59}, "neighbours": {"Sc1 and Sc2": "8 Si at 2.59 to 2.92 Å and 6 Re at 3.05 to 3.42 Å [more Si from 3.35 Å]", "Sc3": "8 Si at 2.81 to 3.12 Å, 7 Re at 2.89 to 3.42 Å and 2 Sc at 3.40 and 3.43 Å", "Sc4": "8 Si at 2.78 to 3.01 Å, 7 Re at 3.00 to 3.39 Å and 2 Sc at 3.40 and 3.43 Å", "Re1": "6 Si at 2.42 to 2.68 Å, 2 Re at 2.66 and 2.75 Å and 5 Sc (2 at 2.98, 1 at 3.21 and 2 at 3.37 Å)", "Re2": "6 Si (3 at 2.42, 1 at 2.50 and 2 at 2.64 Å), 2 Re at 2.66 and 2.75 Å and 5 Sc (2 at 3.00 and 3 at 3.34 Å)", "Re3": "7 Si at 2.38 to 2.75 Å, 4 Sc (2 at 2.89, 1 at 3.15 and 1 at 3.42 Å) and 2 Re at 3.05 Å", "Re4": "7 Si at 2.50 to 2.83 Å, 4 Sc (2 at 3.00, 1 at 3.05 and 1 at 3.14 Å) and 3 Re (2 at 3.08 and 1 at 3.32 Å)", "Re5": "6 Si at 2.47 to 2.53 Å, 4 Sc at 3.00 to 3.22 Å and 3 Re (1 at 3.05 and 2 at 3.14 Å)", "Re6": "6 Si at 2.46 to 2.53 Å, 4 Re (1 at 3.08, 1 at 3.10 and 2 at 3.25 Å) and 4 Sc (2 at 3.09, 1 at 3.39 and 1 at 3.42 Å)", "Si1": "4 Re (1 at 2.50, 1 at 2.52 and 2 at 2.55 Å), 2 Si at 2.51 Å and 3 Sc (1 at 2.68 and 2 at 2.95 Å)", "Si2": "4 Re (2 at 2.42 and 2 at 2.50 Å), 2 Si at 2.51 Å and 3 Sc (1 at 2.69 and 2 at 2.82 Å)", "Si3": "4 Re (2 at 2.53, 1 at 2.70 and 1 at 2.75 Å), 4 Si (1 at 2.73, 2 at 2.74 and 1 at 2.78 Å) and 3 Sc (1 at 2.76 and 2 at 2.84 Å)", "Si4": "5 Re (1 at 2.38, 2 at 2.47 and 2 at 2.53 Å), 4 Si (1 at 2.73, 1 at 2.78 and 2 at 2.87 Å) and 2 Sc at 3.12 Å", "Si5": "4 Re (2 at 2.47, 1 at 2.72 and 1 at 2.83 Å), 3 Si (1 at 2.50 and 2 at 2.75 Å) and 3 Sc (1 at 2.59 and 2 at 2.83 Å)", "Si6": "5 Re (2 at 2.46, 2 at 2.47 and 1 at 2.50 Å), 1 Si at 2.50 Å and 2 Sc at 3.01 Å", "Si7, Si8 and Si9": "4 Re at 2.42 to 2.68 Å, 2 Si at 2.51 to 2.75 Å and 4 Sc at 2.78 to 2.92 Å"}, "lowest_mixture_of_other_formulas": [{"formula": "Sc2Re3Si4", "space_group": "P4_12_12", "share_of_atoms": 0.775, "formation_energy_eV_per_atom": -0.667, "structure_is_from": "the Materials Project"}, {"formula": "Re4Si7", "space_group": "Cm", "share_of_atoms": 0.169, "formation_energy_eV_per_atom": -0.421, "structure_is_from": "the Materials Project"}, {"formula": "ScSi", "space_group": "Cmcm", "share_of_atoms": 0.055, "formation_energy_eV_per_atom": -0.87, "structure_is_from": "the Materials Project"}], "energy_above_that_mixture_meV_per_atom": -5}, "notes_on_the_results": {"notes": ["Started from a learned potential's guess instead, DFT ends with 10 of the 50 atoms over 0.15 Å from the places that are given, by up to 0.27 Å for Re, in a cell that is strained by up to 2%. That is 87 meV higher for all 50 atoms together.", "The relaxed crystal is itself among the listed phases, one from the Materials Project, and the Materials Project or the COD lists a sample in its space group.", "No lower state came from starting with parallel or opposed spins."]}, "run_times": {"relaxation_and_ground_state": ["The learned potential PET-MAD, first guess at the structure, which DFT may not use (50 atoms): 18 s on 4 vCPUs (AMD EPYC).", "Our DFT code, r²SCAN single point, 28 runs: from 22 s (50 atoms, 81 k-points, light settings) to 3.9 min (100 atoms, 40 k-points, spin-polarised, light settings) on 16 vCPUs, summing to 34 min.", "Our DFT code, r²SCAN relaxation, 4 runs (50 atoms): from 30 s (24 k-points, 5 steps) to 2.2 min (81 k-points, 11 steps) on 16 vCPUs (AMD EPYC), summing to 4.8 min.", "Our DFT code, r²SCAN single point with band energies (50 atoms, 80 k-points, bands at 71 k-points): 92 s on 16 vCPUs (AMD EPYC).", "Our DFT code, r²SCAN single point with density of states (50 atoms, 24 k-points, 192-point k-mesh for the density of states): 49 s on 16 vCPUs (AMD EPYC).", "Our DFT code, r²SCAN+SOC single point with density of states (50 atoms, 24 k-points, 192-point k-mesh for the density of states): 2.5 min on 16 vCPUs (AMD EPYC).", "Together these used 12 vCPU-hours."]}}